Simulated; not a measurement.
{"property": "XPS core-level shifts at a defect", "host": "monoclinic ZrO₂", "formula": "ZrO2", "space_group": "P2_1/c", "defect": "C on a site of O next to La on a site of Zr", "symbol": "C_O–La_Zr(+3)", "charge": 3, "series": ["Core-level shifts of C in monoclinic ZrO₂", "Core-level shifts of the host's atoms around a guest on a site of O next to La on a site of Zr in monoclinic ZrO₂"], "method": "Every value is calculated by DFT, and not measured, in the plane-wave PAW program VASP 6.6.1. The cell has 144 sites, on a lattice from r²SCAN in our DFT code, with one mean-value k-point, a cutoff of 410 eV and the PAW files C, La, O and Zr_sv. The start is the lowest state of this charge in an earlier search of many sites, shapes and spins, in r²SCAN and HSE06. Its relaxation is in the meta-GGA r²SCAN, as a closed shell. That state's bonds, charges and core levels are used to choose at most three atoms, within 5.5 Å of the defect. On that structure, r²SCAN, the screened hybrid HSE06 and the GGA PBEsol give each one's binding energy as the difference of two total energies (ΔSCF), without and with a whole core hole. Its electron leaves the cell, the valence electrons relax, and the atoms and the other core electrons are held. The hole has no spin, and there is no spin–orbit coupling. Such an energy holds a constant of the PAW file, so only its shift is given, from a reference in the same supercell. Our own code aligns each cell with the perfect one by its far atoms' core levels, and takes out the potential of a charged defect's images, as Kumagai and Oba's point charges (Phys. Rev. B 89, 195205) in the crystal's calculated static permittivity. Bader charges are from critic2, with the smooth valence density summed in the whole density's basins, so they can differ from all-electron ones. The warm-ups start from neutral atoms' density, which in a charged cell draws a harmless warning from VASP's mixer (BRMIX).", "definitions": "A positive shift is to a higher binding energy. It's that between two peaks of one sample, with one Fermi level, in the limit of few defects. A defect that moves the Fermi level also moves all the peaks together, which isn't counted. A charged defect's own potential is counted, with no screening by free carriers or by a nearby defect of the other sign. The initial-state part is from the Kohn–Sham core level in the ground state, and the screening part is the rest, which is negative where the electrons screen the hole better than at the reference. The final state is the one that an SCF with a closed shell reached, and there are no satellites, widths or intensities. Few atoms lie beside a dilute defect, so a shift doesn't show that its peak could be seen. A small v is a vacancy.", "lab_check": "This method missed its lab check, whose mark was a mean miss of 25%. On 36 shifts of a host's atom with one or two known bonds changed, r²SCAN's mean miss was 0.63 eV, or 56% of the measured shifts' mean size (59% in HSE06 and 52% in PBEsol). Of the 34 that were measured at 0.3 eV or more, it gave 33 the right sign and 1 almost no shift, but it gave the smaller shift of Si–H in silicon the wrong sign. All are lines of O, C, Si, Ge or As, so no metal's line was checked, and none was measured at a lone defect in a bulk crystal. They are of the same bond at a surface, at an interface or in a film, where its strain, screening and charge differ. Our shift was too large in 13 of the 14 where our defect was charged (mostly O–H), and too small in 15 of the 22 where it was neutral. On 6 shifts between two forms of a guest, mostly in heavily doped or implanted samples, r²SCAN's mean miss was 2.55 eV (89%), with every sign right. Most of that miss is from two shifts in SiO₂ between forms of opposite charge, which it made about 2.5 times too large.", "known_error": "In our tests in r²SCAN, a cell about twice as large moved 35 shifts at 16 charged defects by a mean 0.02 eV (1.5% of their mean size) and at most 0.08, and 12 shifts at 6 neutral ones by a mean 0.04 eV (6%) and at most 0.15, at a deep defect in silicon. A cutoff of 600 eV with harder PAW files for the light elements moved 20 shifts by a mean 0.01 eV (0.7%). Like atoms' core levels in the perfect cells differ by up to 0.04 eV, and mostly by under 0.01, so a shift of under 0.1 eV means little. Searching 61 defects again, with three times the random moves, found a lower state at 7 of their 183 stable charges (4%).", "notes": ["La's own line isn't given, as charge that falls into its 4f shell splits that line."], "lines": [{"line": "C 1s", "atom": "C1", "which": "the defect's own C", "neighbours_in_r²SCAN": "2 O at 1.31 to 1.32 Å and 2 Zr at 2.47 to 2.62 Å", "Bader_charge_in_r²SCAN_e": 1.11, "against": "the line of C_i(+4) in the same crystal", "note": "With the hole the lowest empty level lies only 0.11 eV in r²SCAN and 0.11 eV in PBEsol above the highest filled one, at this k-point. So some charge may have fallen towards that hole, or another final state may lie close by, and this shift is less sure. With the hole in the reference the lowest empty level lies only 0.03 eV in r²SCAN and 0.03 eV in PBEsol above the highest filled one, at this k-point. So some charge may have fallen towards that hole, or another final state may lie close by, and this shift is less sure.", "shift_eV": {"r²SCAN": -3.37, "HSE06": -3.35, "PBEsol": -3.11}, "agreement_between_methods": "The three methods agree on the sign. They span 0.26 eV, or 8% of their mean size.", "parts_in_r²SCAN_eV": {"initial_state": -2.85, "screening": -0.52}, "alignment_and_images_included_in_r²SCAN_eV": -0.16, "reference_sites_in_r²SCAN": [{"neighbours": "3 O at 1.28 to 1.29 Å and 3 Zr at 2.48 to 2.87 Å", "Bader_charge_e": 2.27}]}, {"line": "O 1s", "atom": "O4", "which": "the O whose bonds the defect changes most, or one of several such, which is on or near a site of its own, 1.3 Å from the nearest part of the defect", "neighbours_in_r²SCAN": "1 C at 1.32 Å, 2 Zr at 2.30 to 2.32 Å and 1 La at 2.46 Å", "Bader_charge_in_r²SCAN_e": -1.32, "against": "the line of O on the same kind of site in the perfect crystal", "shift_eV": {"r²SCAN": 3.41, "HSE06": 3.54, "PBEsol": 3.27}, "shift_from_the_mean_line_of_all_its_sites_eV": {"r²SCAN": 3.18, "HSE06": 3.29, "PBEsol": 3.04}, "agreement_between_methods": "The three methods agree on the sign. They span 0.27 eV, or 8% of their mean size.", "parts_in_r²SCAN_eV": {"initial_state": 2.88, "screening": 0.53}, "alignment_and_images_included_in_r²SCAN_eV": 0.54, "reference_sites_in_r²SCAN": [{"share": 0.5, "neighbours": "4 Zr at 2.15 to 2.27 Å", "Bader_charge_e": -1.36, "shift_from_the_mean_eV": 0.22}, {"is_this_atom's": true, "share": 0.5, "neighbours": "3 Zr at 2.05 to 2.16 Å", "Bader_charge_e": -1.3, "shift_from_the_mean_eV": -0.22}]}, {"line": "Zr 3d", "atom": "Zr7", "which": "the Zr whose bonds the defect changes most, or one of several such, which is on or near a site of its own, 2.3 Å from the nearest part of the defect", "neighbours_in_r²SCAN": "6 O at 2.09 to 2.22 Å and 1 C at 2.47 Å", "Bader_charge_in_r²SCAN_e": 2.6, "against": "the line of Zr in the perfect crystal", "shift_eV": {"r²SCAN": 0.52, "HSE06": 0.55, "PBEsol": 0.49}, "agreement_between_methods": "The three methods agree on the sign. They span 0.06 eV, or 12% of their mean size.", "parts_in_r²SCAN_eV": {"initial_state": 0.6, "screening": -0.08}, "alignment_and_images_included_in_r²SCAN_eV": 0.54, "reference_sites_in_r²SCAN": [{"neighbours": "7 O at 2.05 to 2.27 Å", "Bader_charge_e": 2.66}]}], "structure_in_r²SCAN": {"shape": "One C lies between the sites, with 2 O at 1.31 to 1.32 Å and 2 Zr at 2.47 to 2.62 Å. One La lies on a 7-fold site of Zr, with 6 O at 2.22 to 2.47 Å. A 3-fold site of O is empty, 2.25 Å from the C and 2.10 Å from the La. Those two atoms are 3.07 Å apart. The empty site of O is of kind 2 of 2, which has 3 Zr at 2.05 to 2.16 Å in the perfect crystal.", "largest_force_eV_per_Å": 0.02, "triplet_above_the_closed_shell_at_this_structure_and_k_point_eV": 2.46, "nearest_and_most_shifted_atoms": {"columns": "atom, x, y and z (Å from the defect's middle), Bader charge (e), and initial-state shift (eV; C 1s, O 1s and Zr 3d) from its own site in the perfect crystal, or for one of the defect's own atoms from its reference", "rows": ["C1 -0.589 -0.925 -1.237 +1.11 -2.85", "La2 0.850 1.300 0.314 +2.14 –", "O3 -0.498 -1.844 -2.172 -1.29 +3.06", "O4 -0.060 0.193 -1.691 -1.32 +2.88", "O5 -1.156 2.145 -0.110 -1.30 +0.34", "O6 1.730 2.746 1.772 -1.34 +0.32", "Zr7 -2.152 -1.543 0.567 +2.60 +0.60", "O8 2.092 2.788 -1.021 -1.34 +0.41", "O9 1.980 -0.013 1.928 -1.36 +0.56", "Zr10 0.572 -1.134 3.009 +2.62 +0.40", "O11 -1.202 -1.976 2.403 -1.31 +0.62", "O12 -2.746 0.012 -0.826 -1.32 +0.66", "O13 2.545 -0.007 -0.910 -1.35 +0.49", "Zr14 1.690 -1.049 -2.528 +2.62 +0.78", "O15 -0.950 -3.181 0.060 -1.29 +0.31", "O16 -0.615 0.512 3.403 -1.32 +0.48", "O17 0.635 -0.391 -4.244 -1.31 +0.64", "O18 2.469 -2.575 -3.651 -1.34 +0.75", "O19 1.211 -2.544 4.312 -1.33 +0.70", "O20 3.039 0.141 -3.493 -1.33 +0.70"]}, "references": {"C_i(+4)": "One C lies between the sites, with 3 O at 1.28 to 1.29 Å and 3 Zr at 2.48 to 2.87 Å."}, "primitive_cell_Å": ["5.1534 0.0000 -0.0098", "0.0000 5.2249 0.0000", "-0.8617 0.0000 5.2606"], "supercell_matrix": [[-1, -2, -1], [1, -2, 1], [-2, 1, 1]], "nearest_image_Å": 12.5}, "run_times": ["r²SCAN relaxation in VASP, with core levels and a triplet's single point, 2 runs (144 to 145 atoms): 816 to 1,943 s each on 16 vCPUs (AMD EPYC).", "r²SCAN relaxation of the perfect cell in VASP, with core levels and Bader charges (144 atoms): 405 s on 16 vCPUs (AMD EPYC).", "r²SCAN single point in VASP, and its Bader charges in critic2, 3 runs (144 to 145 atoms): 312 to 344 s each on 16 vCPUs (AMD EPYC).", "r²SCAN single points without a core hole and with each, in VASP, from a semilocal warm-up, 4 runs (144 to 145 atoms): 577 to 1,225 s each on 16 vCPUs (AMD EPYC, Intel Xeon).", "HSE06 single point without a core hole, in VASP, from a semilocal warm-up, 3 runs (144 to 145 atoms): 1,351 to 1,727 s each on 16 vCPUs (AMD EPYC, Intel Xeon).", "HSE06 single point with a core hole, in VASP, from a semilocal warm-up, 7 runs (144 to 145 atoms): 1,145 to 3,334 s each on 16 vCPUs (AMD EPYC, Intel Xeon).", "PBEsol single points without a core hole and with each, in VASP, from a semilocal warm-up, 4 runs (144 to 145 atoms): 239 to 678 s each on 16 vCPUs (AMD EPYC).", "PBEsol single point without a core hole, in VASP, from a semilocal warm-up (144 atoms): 140 s on 16 vCPUs (AMD EPYC)."]}